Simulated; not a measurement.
{"formula": "TiNb2Au", "space_group": "P4/mmm", "property": "Bader charges", "method": {"name": "r²SCAN, with Bader's analysis of the density", "program": "our DFT code", "known_error": "In our tests on over 100 crystals, our DFT code's and VASP's mean charges of an element differed by 0.01 e in the median, and by about 0.3 e at most, in perchlorates, where our DFT code's match a calculation with all the electrons."}, "notes": ["A Bader charge is not an oxidation state: in a salt it's usually smaller, and in an alloy it also counts how the atoms share the space.", "Our own script averages the atoms' charges, and gives any maximum of the density on a bond between two like atoms of a non-metal or metalloid to those atoms.", "Electrons between the atoms, as in an electride, count as an atom's unless the density has a maximum there.", "The values leave out spin–orbit coupling."], "caution": "The crystal's structure or ground state is in some doubt; see the notes after the results.", "structure": {"cell": {"a": 3.904, "c": 4.539}, "sites": [["Ti", "1a", 0, 0, 0], ["Nb", "2e", 0, 0.5, 0.5], ["Au", "1c", 0.5, 0.5, 0]], "relaxed_in": "r²SCAN", "starting_structure": "a calculated one from the Alexandria database"}, "values": {"mean_charges_e": {"Ti": 1.27, "Nb": 0.31, "Au": -1.89}, "mean_basin_volumes_Å3": {"Ti": 10.8, "Nb": 17.1, "Au": 24.1}}, "ground_state": {"method": "r²SCAN", "program": "our DFT code", "energy_above_hull_meV_per_atom": 100, "magnetic_order": "none"}, "notes_on_the_results": {"notes": ["The remaining notes are on the crystal's structure and ground state.", "Another structure of this formula, one from our own calculations in space group Ama2, lies 99 meV per atom below the crystal."]}, "run_times": {"this_property": ["Our DFT code, r²SCAN single point with Bader charges (4 atoms, 2,880 k-points): 25 s on 4 vCPUs (Intel Xeon)."]}}